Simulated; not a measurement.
{"formula": "GdScO3", "space_group": "Pnma", "property": "surface energy and band edges", "of": {"face": "(1 2 1)", "termination": "O, with 2 O at 0.16 Å, O at 0.28 Å and O at 0.53 Å beneath it as cut"}, "method": {"name": "r²SCAN on a slab", "program": "dft", "known_error": "Magnets with a gap are untested, and on ten faces of other crystals ionisation energies were on average 0.8 eV too low in r²SCAN and 0.4 eV off in HSE06, and up to 1.7 and 1.1 too low."}, "notes": ["The slab was started in the crystal's magnetic order, and no other was tried at the face.", "The band edges are the crystal's own, and leave out the face's states in the gap.", "The moments are sizes, for each element's outermost atoms, however deep those lie. Each is within a sphere whose radius is about 0.4 of its atom's shortest bond, so a change in that bond at the face changes the value by that alone.", "The cut breaks 13.5 Gd–O (2.30 to 2.86 Å) and 9.0 Sc–O (2.09 to 2.12 Å) bonds per nm², for the two new faces together.", "The slab's atoms weren't shaken in DFT, so any distortion that orders the orbitals at the face may have been missed. In our tests with a U on six faces whose ions have a choice of orbitals, shaking lowered two surface energies, by 12 and 23%.", "The slab is bare and stoichiometric. A learned potential (PET-OMat, with Tb for Gd) chose its cut and starting positions, from which r²SCAN relaxed it, with its middle held. A reconstruction may have been missed.", "The remaining notes are on the crystal's structure and ground state.", "The gap in r²SCAN is typically 20 to 30% too narrow, by our tests.", "r²SCAN can choose the wrong magnetic order, or give one to a crystal that really has none."], "caution": "The crystal's structure or ground state is in some doubt; see the notes after the results.", "structure": {"cell": {"a": 5.749, "b": 7.945, "c": 5.479}, "sites": [["Gd", "4c", 0.0605, 0.25, 0.4819], ["Sc", "4a", 0, 0, 0], ["O", "4c", 0.4497, 0.25, 0.6222], ["O", "8d", 0.1955, 0.5639, 0.6931]], "relaxed_in": "r²SCAN", "starting_structure": "a measured one from the Crystallography Open Database", "slab": {"atoms": 120, "thickness_A": 16.8, "surface_cell": {"a": 7.94, "b": 11.23, "gamma": 91.9}}}, "values": {"surface_energy_J_per_m2": 1.36, "ionisation_energy_eV": 6.7, "electron_affinity_eV": 2.08, "gap_at_face_eV": 4.21, "filled_surface_states_above_valence_top_eV": 0.41, "tensile_surface_stress_averaged_over_directions_N_per_m": 0.8, "outer_atoms_move_out_from_slab_middle_A": {"O": -0.17}, "moment_within_spheres_of_topmost_atoms_μB": {"Gd": 6.84}, "their_moment_within_spheres_in_the_crystal_μB": {"Gd": 6.85}}, "ground_state": {"method": "r²SCAN", "program": "dft", "energy_above_hull_meV_per_atom": 0, "magnetic_order": "antiferromagnetic"}, "notes_on_the_results": {"notes": ["A calculation of the band edges in HSE06 failed.", "The remaining notes are on the crystal's structure and ground state.", "Learned potentials relaxed some other structures of this formula and put them higher, and DFT didn't calculate them, so one may still be lower."]}, "run_times": {"this_property": ["The learned potential PET-OMat, first guess at the structure, which DFT may not use (20 atoms): 11 s on 4 vCPUs (AMD EPYC).", "The learned potential PET-OMat, screening and relaxations of candidate slabs, 4 runs: from 89 s (at most 96 atoms, 1 face) to 4.1 min (at most 200 atoms, 2 faces) on 16 vCPUs (AMD EPYC), summing to 11 min.", "r²SCAN relaxation in a fixed cell, 6 runs (spin-polarised, cell with vacuum): from 2.5 min (40 atoms, 9 k-points, 6 steps) to 1.7 h (120 atoms, 6 k-points, 7 steps) on 16 vCPUs, summing to 2.7 h.", "r²SCAN single point, 8 runs (spin-polarised, cell with vacuum): from 52 s (40 atoms, 6 k-points) to 24 min (120 atoms, 6 k-points) on 16 vCPUs, summing to 44 min.", "r²SCAN single point, 4 runs (spin-polarised): from 46 s (20 atoms, 60 k-points) to 3.0 min (40 atoms, 6 k-points, cell with vacuum) on 4 vCPUs (AMD EPYC), summing to 5.6 min.", "r²SCAN single point with band energies, 3 runs (spin-polarised, cell with vacuum): from 9.5 min (60 atoms, 12 k-points, bands at 22 k-points) to 67 min (120 atoms, 6 k-points, bands at 17 k-points) on 16 vCPUs, summing to 92 min.", "r²SCAN single point with band energies, 2 runs (20 atoms, bands at 1 k-point, spin-polarised): 26 s (24 k-points) and 36 s (36 k-points) on 4 vCPUs (AMD EPYC).", "HSE06 single point with band energies (20 atoms, 24 k-points, bands at 2 k-points, spin-polarised): 4.3 min on 16 vCPUs (AMD EPYC).", "HSE06 single point, unfinished (80 atoms, 4 k-points, spin-polarised, cell with vacuum): 5.0 h on 32 vCPUs (AMD EPYC).", "HSE06 single point, 2 runs (40 atoms, 6 k-points, spin-polarised, cell with vacuum): 32 to 41 min each on 16 vCPUs (AMD EPYC).", "Together these used 263 vCPU-hours.", "These runs were for 3 cuts of its faces together."]}}